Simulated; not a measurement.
{"formula": "InGa3As4", "space_group": "P-43m", "property": "vacancy", "of": {"defect": "In vacancy", "charge": 0}, "method": {"name": "r²SCAN+rVV10 supercell, relaxed in a fixed cell", "program": "dft", "known_error": "In 25 pure metals the vacancy's energy was 0.3 eV from the measured one on average and up to 1.1 eV off, and five vacancies other than O's in compounds with a gap were 0.2 to 1.1 eV too low; no alloy or metallic compound was checked, and of magnetic compounds only two oxides, whose O vacancies were 0.3 and 0.9 eV too high."}, "notes": ["It is in a supercell of 64 atoms that repeats every 11.5 Å.", "In the compound the chemical potential of In is at most its element's, and wherever it is lower, the vacancy costs less by as much.", "This functional tends to spread holes that may really be localised, with a distortion and a deep level, and no starting structure was made to localise a single one.", "Only the neutral defect was calculated, though in a crystal with a gap a charged one may cost less."], "caution": "Some of these results are doubtful; see the notes after them.", "structure": {"cell": {"a": 5.757}, "sites": [["In", "1a", 0, 0, 0], ["Ga", "3c", 0, 0.5, 0.5], ["As", "4e", 0.2596, 0.2596, 0.2596]], "relaxed_in": "r²SCAN+rVV10", "starting_structure": "an ordered model of a disordered alloy, made by putting other elements into a structure from the Materials Project or the Crystallography Open Database and relaxing it with the learned potential PET-OMat"}, "values": {"formation_energy_with_its_atom_put_in_its_element_eV": 3.42, "the_same_with_no_atom_moved_eV": 4.1, "element_as": "fcc In (space group Fm-3m)", "change_of_net_moment_muB": null}, "ground_state": {"method": "r²SCAN+rVV10", "program": "dft", "energy_above_hull_meV_per_atom": 20, "magnetic_order": "none"}, "notes_on_the_results": {"notes": ["Relaxing moves the nearest atoms: 4 As by 0.34 Å inwards.", "It has no moment in this cell, where both spins share an odd number of electrons equally, though a lone vacancy would have at least one unpaired. The crystal's gap in r²SCAN+rVV10 is 0.62 eV, and the vacancy leaves 3.0 holes in the valence band or near it. Electrons or holes crowd the band of so small a cell, and an estimate of that, 0.22 eV, has been taken off the energy. Even so, the vacancy's energy can lie 0.5 eV from a lone one's.", "A learned potential (PET-OMat) gave DFT its first guess, and found no other low minimum by pushing the atoms around this vacancy. From the undistorted crystal, DFT reached the same energy. A further starting structure for DFT had a new bond between two of the vacancy's anions. That gave no clearly lower form.", "The remaining notes are on the crystal's structure and ground state.", "At its size, the gap in r²SCAN+rVV10 is typically 20 to 40% too narrow, by our tests, and can be under half the real one."]}, "run_times": {"this_property": ["The learned potential PET-OMat, relaxations of a supercell with a vacancy (63 atoms, 1 defect position): 27 s on 16 vCPUs (AMD EPYC).", "r²SCAN+rVV10 relaxation in a fixed cell, 4 runs (2×2×2 k-mesh): from 35 s (63 atoms, 5 steps) to 1.8 min (63 atoms, 8 steps) on 16 vCPUs (AMD EPYC), summing to 3.7 min.", "r²SCAN+rVV10 single point, 8 runs (63 atoms): from 22 s (2×2×2 k-mesh) to 83 s (2×2×2 k-mesh, spin-polarised) on 16 vCPUs (AMD EPYC), summing to 6.5 min.", "r²SCAN+rVV10 single point (8 atoms, 4×4×4 k-mesh): 10 s on 4 vCPUs (AMD EPYC).", "Together these used 2.9 vCPU-hours.", "Its runs, timed or not, include those on the perfect crystal, but not any shared ones behind its element's energy."]}}